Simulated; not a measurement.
{"material": "amorphous SiO₂/largely crystalline HfO₂ with an oxide layer of 75% Yb and 25% Be", "family": "dipole layers between amorphous silica and largely crystalline hafnia", "design": {"dopant": "Be", "codopant": "Yb", "share": 75}, "added_cations_1e14_per_cm2": {"Be": 1.81, "Yb": 5.44}, "method": "Learned potentials made this structure. NEP89 quenched the two films, and PET-MAD relaxed them, and then, with every mass set to 25 u, melted the middle of the stack at 5000 K, held it at 3200 K for 4.5 ps, cooled it to 1400 K in 9 ps and then to 100 K, and relaxed it. r²SCAN in VASP at 420 eV (PAW, Γ point, dipole correction) then relaxed it for up to 12 steps, towards 0.12 eV/Å. Atoms tagged 0 stayed where the potentials put them, and those tagged 2 moved as one body. A threshold shift is the vacuum step of a blank, which is the same stack with a layer of HfO₂, less this stack's. The learned potential is poor for open 4f shells, so it melted Lu in place of Yb, and only the DFT relaxation tells the two apart. There Yb is trivalent, with its 4f electrons held in the core, so their levels are left out of the gap. Our DFT code has no PAW file of Eu, Gd or Yb with 4f in the core, so VASP calculated these cells. The undoped ones are our DFT code's.", "check_against_measurements": "This method missed its check: for six elements, differences between mean shifts were 0.32 V off, where 0.25 was allowed and predicting no change gives 0.44. That supports a large change's direction, and not its size. The other quantities are unchecked. No measured shift was compared for Be. No measured shift was compared for Yb.", "limits": "There is no silicon channel, gate metal or fixed charge, and the layer was put at the interface by hand. The potentials have no explicit long-range electrostatics. PET-MAD's energies favour large dipoles more than r²SCAN's do, so it probably exaggerates differences between layers. The slab's free faces can set its gap. The melt's height is fixed by an assumed volume for each oxide, which the added thickness mostly repeats.", "note": "This is one small glass. Its step scatters from glass to glass by 0.6 to 1.2 V, depending on the layer, so only the mean of many is a prediction. A state's shares are of its weight inside VASP's PAW spheres, and another division would give other shares.", "zero_of_the_shifts": "The blank only adds HfO₂ to HfO₂, which should shift nothing, yet its vacuum step lies 0.26 ± 0.05 V from that of the stack with no layer, for an unknown cause. So the zero of these shifts is unsure by about that much, and those from the blank were mostly more negative than the measured ones.", "threshold_shift_of_all_cells_V": {"mean": -0.31, "standard_error": 0.082, "cells": 125, "mean_from_the_stack_with_no_layer": -0.051}, "r2SCAN": {"vacuum_step_hafnia_less_silica_eV": -0.899, "slab_gap_eV": 4.371, "highest_filled_state_shares": {"Si": 0.0, "O": 0.92, "Hf": 0.08, "Be": 0.0, "Yb": 0.0}, "lowest_empty_state_shares": {"Si": 0.03, "O": 0.15, "Hf": 0.76, "Be": 0.0, "Yb": 0.06}, "threshold_shift_V": -0.349, "largest_force_left_eV_per_angstrom": 0.249, "dopants": {"Be": {"effective_coordination_number": 2.95, "oxygen_bond_angstrom": 1.557, "share_of_its_oxygens_on_Si": 0.83, "share_of_its_oxygens_on_Hf": 0.17}, "Yb": {"effective_coordination_number": 5.4, "oxygen_bond_angstrom": 2.187, "share_of_its_oxygens_on_Si": 0.48, "share_of_its_oxygens_on_Hf": 0.63}}, "Si_O_Si_bridges": 41, "oxygens_on_one_Si": 15, "O_O_bonds": 0}, "structure_from_the_learned_potentials": {"cell_angstrom": [10.5, 10.5, 29.0], "elements": "Si O O O O O O Si O Si O O Si O Si Si O O O O O O O Si O Si Si Si O Si O O Si O Si O O O Si Si O O O O O O Si Si O O O O O O Si Si O O O O O Si Si O O O O Si O Si O Si Hf O O Hf O O Hf Hf Hf O O Hf O O Hf O O O O O O Hf Hf O O Hf O O O O O O O O Hf O O Hf O O Hf Hf O O Hf O O O O O O Hf O Hf O O O Hf O O O Hf Hf Hf Hf O O O O O Hf Hf Be Yb O O Yb Be Yb Yb O O O O Yb O O O Yb O O", "tags": "1110101010101110100110010101011000111110100101100001110011010011010000012111122211122211212122121112111211122212212212112221211112122121212122221111111111111111111", "positions_angstrom": [[5.457, 1.33, 12.954], [2.16, 2.789, 12.259], [9.17, 7.156, 16.146], [4.388, 4.452, 6.24], [0.208, 9.024, 11.755], [7.135, 4.186, 6.173], [10.309, 4.287, 12.735], [8.097, 5.47, 6.549], [6.216, 0.057, 12.306], [2.338, 1.19, 5.985], [6.69, 1.279, 9.991], [5.652, 2.505, 7.618], [5.592, 7.424, 9.813], [6.993, 6.541, 10.068], [9.744, 5.754, 13.188], [0.326, 8.301, 8.61], [4.477, 7.351, 16.827], [5.387, 7.601, 8.218], [7.51, 8.94, 7.151], [8.368, 2.272, 12.006], [2.496, 7.628, 15.144], [2.685, 3.723, 7.952], [7.8, 0.941, 7.742], [2.355, 3.492, 10.74], [9.202, 10.196, 5.596], [7.123, 2.561, 11.069], [0.176, 9.542, 5.927], [8.071, 7.0, 14.956], [9.549, 5.746, 5.848], [2.366, 1.143, 12.436], [9.489, 6.768, 11.96], [5.148, 8.707, 5.956], [6.307, 1.23, 8.389], [0.181, 9.492, 7.541], [1.693, 8.98, 11.104], [2.559, 7.846, 11.888], [9.572, 8.097, 9.607], [4.323, 6.63, 10.376], [7.32, 5.166, 9.269], [5.132, 10.328, 6.212], [8.371, 5.64, 14.077], [1.743, 5.409, 6.012], [5.978, 4.854, 8.454], [2.64, 5.037, 10.903], [0.517, 6.892, 7.819], [3.39, 2.393, 9.946], [3.472, 6.388, 11.785], [0.481, 6.482, 6.245], [0.49, 7.967, 5.46], [2.345, 2.781, 5.527], [3.814, 0.568, 5.667], [5.756, 8.841, 10.568], [1.624, 8.642, 9.526], [0.43, 6.064, 14.336], [2.765, 4.144, 6.382], [6.256, 7.944, 6.887], [7.501, 3.899, 10.251], [2.232, 0.032, 11.252], [8.501, 5.274, 8.124], [1.448, 0.74, 13.656], [6.557, 0.323, 5.55], [7.849, 10.387, 6.48], [5.736, 8.188, 16.246], [8.038, 9.092, 11.442], [1.267, 0.123, 5.355], [1.114, 2.909, 9.769], [5.297, 0.058, 7.838], [2.272, 2.344, 8.698], [1.971, 1.234, 7.568], [5.749, 4.013, 7.064], [7.004, 6.656, 6.269], [9.376, 8.251, 11.226], [9.919, 2.196, 23.21], [1.931, 0.338, 19.958], [7.073, 0.2, 19.59], [0.522, 5.87, 19.536], [6.856, 5.763, 18.009], [3.521, 3.945, 23.636], [2.079, 7.444, 22.115], [4.67, 5.693, 23.203], [1.57, 4.332, 14.174], [6.906, 4.06, 19.982], [4.12, 9.553, 18.503], [9.917, 5.695, 23.218], [5.919, 5.694, 21.618], [5.961, 0.443, 23.584], [0.68, 2.02, 19.49], [1.334, 3.993, 19.715], [8.77, 7.446, 23.645], [2.734, 2.37, 18.255], [8.773, 0.452, 23.644], [9.874, 0.4, 20.0], [8.77, 3.944, 23.64], [4.668, 9.191, 23.208], [0.398, 9.204, 19.517], [0.669, 9.189, 21.633], [5.913, 1.594, 14.429], [8.662, 0.543, 18.346], [9.851, 7.486, 19.83], [0.712, 3.947, 23.583], [2.894, 5.529, 13.198], [9.491, 5.378, 18.372], [3.898, 5.261, 18.531], [3.197, 9.192, 21.821], [7.044, 7.496, 19.967], [1.157, 3.388, 15.926], [5.644, 5.696, 19.537], [8.448, 2.197, 21.821], [0.713, 0.445, 23.583], [7.334, 7.446, 22.111], [4.821, 6.898, 12.798], [3.521, 7.443, 23.635], [9.92, 9.195, 23.22], [3.184, 7.423, 18.383], [8.447, 9.198, 21.834], [3.193, 5.694, 21.819], [5.822, 9.124, 19.5], [0.676, 2.194, 21.627], [0.656, 0.844, 17.758], [4.575, 7.433, 19.801], [0.667, 5.698, 21.631], [3.2, 2.192, 21.826], [5.962, 3.95, 23.583], [2.52, 4.17, 17.388], [3.522, 0.442, 23.639], [2.698, 0.373, 17.907], [9.333, 2.528, 18.744], [0.63, 9.446, 15.26], [6.61, 8.786, 17.472], [7.335, 0.447, 22.116], [1.871, 7.443, 19.995], [8.446, 5.697, 21.83], [5.961, 7.44, 23.579], [0.723, 7.733, 16.028], [7.332, 3.947, 22.111], [8.005, 4.036, 18.326], [4.668, 2.194, 23.215], [9.425, 9.216, 18.076], [5.922, 2.2, 21.633], [9.627, 2.376, 14.272], [0.711, 7.446, 23.593], [5.922, 9.19, 21.626], [2.083, 3.943, 22.11], [2.084, 0.443, 22.112], [9.459, 2.896, 12.867], [4.152, 6.363, 14.775], [5.137, 8.944, 14.916], [7.218, 3.258, 16.793], [6.282, 8.504, 12.926], [6.798, 9.967, 10.932], [0.33, 1.137, 15.568], [2.815, 9.667, 14.533], [1.659, 8.77, 17.762], [3.871, 0.877, 13.01], [5.748, 2.615, 11.96], [8.746, 0.804, 16.364], [8.371, 7.329, 18.248], [6.526, 6.881, 15.532], [1.564, 6.094, 17.659], [8.037, 8.258, 14.001], [7.725, 2.151, 15.187], [2.852, 0.532, 16.006], [3.252, 4.626, 15.578]]}, "structure_after_r2SCAN": {"cell_angstrom": [10.5, 10.5, 29.0], "elements": "Si O O O O O O Si O Si O O Si O Si Si O O O O O O O Si O Si Si Si O Si O O Si O Si O O O Si Si O O O O O O Si Si O O O O O O Si Si O O O O O Si Si O O O O Si O Si O Si Hf O O Hf O O Hf Hf Hf O O Hf O O Hf O O O O O O Hf Hf O O Hf O O O O O O O O Hf O O Hf O O Hf Hf O O Hf O O O O O O Hf O Hf O O O Hf O O O Hf Hf Hf Hf O O O O O Hf Hf Be Yb O O Yb Be Yb Yb O O O O Yb O O O Yb O O", "tags": "1110101010101110100110010101011000111110100101100001110011010011010000012111122211122211212122121112111211122212212212112221211112122121212122221111111111111111111", "positions_angstrom": [[5.469, 1.238, 12.986], [2.138, 2.613, 12.285], [9.077, 6.911, 16.13], [4.388, 4.452, 6.24], [0.23, 8.962, 11.745], [7.135, 4.186, 6.173], [10.311, 4.175, 12.64], [8.097, 5.47, 6.549], [6.239, -0.045, 12.365], [2.338, 1.19, 5.985], [6.679, 1.298, 9.98], [5.652, 2.505, 7.618], [5.556, 7.365, 9.819], [6.978, 6.512, 10.075], [9.739, 5.617, 13.142], [0.326, 8.301, 8.61], [4.41, 7.094, 16.825], [5.387, 7.601, 8.218], [7.51, 8.94, 7.151], [8.333, 2.208, 12.037], [2.442, 7.363, 15.212], [2.685, 3.723, 7.952], [7.8, 0.941, 7.742], [2.358, 3.354, 10.794], [9.202, 10.196, 5.596], [7.099, 2.528, 11.08], [0.176, 9.542, 5.927], [8.0, 6.797, 14.919], [9.549, 5.746, 5.848], [2.395, 0.969, 12.47], [9.537, 6.696, 11.957], [5.148, 8.707, 5.956], [6.307, 1.23, 8.389], [0.181, 9.492, 7.541], [1.72, 8.869, 11.106], [2.53, 7.703, 11.918], [9.573, 8.088, 9.609], [4.296, 6.564, 10.391], [7.323, 5.142, 9.28], [5.132, 10.328, 6.212], [8.329, 5.481, 13.979], [1.743, 5.409, 6.012], [5.978, 4.854, 8.454], [2.692, 4.892, 10.927], [0.517, 6.892, 7.819], [3.396, 2.321, 9.935], [3.442, 6.227, 11.806], [0.481, 6.482, 6.245], [0.49, 7.967, 5.46], [2.345, 2.781, 5.527], [3.814, 0.568, 5.667], [5.728, 8.756, 10.629], [1.644, 8.572, 9.52], [0.364, 5.857, 14.37], [2.765, 4.144, 6.382], [6.256, 7.944, 6.887], [7.488, 3.882, 10.281], [2.317, -0.106, 11.252], [8.501, 5.274, 8.124], [1.46, 0.491, 13.646], [6.557, 0.323, 5.55], [7.849, 10.387, 6.48], [5.647, 7.949, 16.23], [8.042, 8.986, 11.489], [1.267, 0.123, 5.355], [1.115, 2.863, 9.783], [5.297, 0.058, 7.838], [2.272, 2.344, 8.698], [1.971, 1.234, 7.568], [5.749, 4.013, 7.064], [7.004, 6.656, 6.269], [9.393, 8.184, 11.236], [9.729, 1.932, 23.159], [1.763, 0.076, 19.926], [6.939, -0.064, 19.542], [0.395, 5.617, 19.495], [6.727, 5.511, 17.972], [3.331, 3.68, 23.586], [1.888, 7.179, 22.064], [4.479, 5.429, 23.152], [1.484, 4.112, 14.225], [6.749, 3.804, 19.93], [3.988, 9.305, 18.488], [9.727, 5.431, 23.168], [5.729, 5.43, 21.567], [5.771, 0.179, 23.533], [0.502, 1.762, 19.45], [1.196, 3.731, 19.653], [8.579, 7.182, 23.594], [2.649, 2.113, 18.249], [8.582, 0.188, 23.594], [9.717, 0.14, 19.932], [8.58, 3.68, 23.589], [4.478, 8.926, 23.158], [0.25, 8.949, 19.478], [0.478, 8.924, 21.582], [5.907, 1.537, 14.463], [8.526, 0.28, 18.284], [9.73, 7.228, 19.77], [0.522, 3.682, 23.532], [2.797, 5.334, 13.231], [9.351, 5.112, 18.372], [3.776, 5.018, 18.501], [3.006, 8.928, 21.77], [6.9, 7.237, 19.929], [1.058, 3.165, 15.981], [5.515, 5.45, 19.493], [8.258, 1.932, 21.77], [0.522, 0.181, 23.532], [7.144, 7.181, 22.06], [4.773, 6.685, 12.832], [3.33, 7.179, 23.585], [9.729, 8.93, 23.169], [3.059, 7.182, 18.354], [8.257, 8.933, 21.783], [3.003, 5.43, 21.769], [5.688, 8.862, 19.471], [0.485, 1.93, 21.577], [0.547, 0.608, 17.732], [4.446, 7.183, 19.753], [0.477, 5.434, 21.58], [3.009, 1.928, 21.776], [5.772, 3.686, 23.532], [2.397, 3.904, 17.412], [3.331, 0.177, 23.588], [2.577, 0.127, 17.916], [9.17, 2.265, 18.719], [0.557, 9.16, 15.206], [6.516, 8.547, 17.456], [7.145, 0.182, 22.066], [1.744, 7.17, 19.958], [8.256, 5.432, 21.779], [5.77, 7.176, 23.528], [0.643, 7.471, 16.022], [7.142, 3.682, 22.06], [7.874, 3.795, 18.285], [4.477, 1.929, 23.165], [9.291, 8.972, 18.036], [5.731, 1.936, 21.582], [9.791, 2.241, 14.193], [0.521, 7.182, 23.542], [5.732, 8.925, 21.575], [1.893, 3.679, 22.06], [1.894, 0.178, 22.061], [9.513, 2.775, 12.81], [4.092, 6.069, 14.803], [5.044, 8.737, 14.918], [7.227, 3.111, 16.651], [6.196, 8.358, 12.952], [6.803, 9.827, 11.02], [0.32, 0.861, 15.539], [2.736, 9.369, 14.527], [1.531, 8.528, 17.755], [3.896, 0.77, 13.044], [5.732, 2.535, 11.99], [8.711, 0.628, 16.302], [8.249, 7.071, 18.219], [6.448, 6.657, 15.484], [1.436, 5.85, 17.637], [7.948, 8.096, 14.016], [7.808, 2.024, 15.066], [2.688, 0.236, 16.008], [3.131, 4.366, 15.581]]}, "run_times": ["melt and quench of 2 cells with the learned potential PET-MAD, 64 runs (163 atoms): 3,358 to 9,322 s each on 4 vCPUs (AMD EPYC).", "r²SCAN relaxation in VASP, 128 runs (163 atoms): 1,114 to 22,033 s each on 16 vCPUs (AMD EPYC, Intel Xeon).", "HSE06 single point in VASP, 4 runs (163 atoms): 1,211 to 2,397 s each on 16 vCPUs (AMD EPYC, Intel Xeon)."]}